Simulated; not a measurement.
{"formula": "BaGeF6", "space_group": "R-3m", "property": "band gap", "method": {"name": "HSE06, without phonons or spin–orbit coupling, but for the values that name the coupling", "program": "dft"}, "notes": ["Coordinates of k are in the reciprocal axes of the conventional cell.", "The remaining notes are on the crystal's structure and ground state.", "A crystal with this formula and space group has been made, but this one began from another, predicted structure, and needn't have the same arrangement of atoms."], "values": {"band_gap_eV": 8.65, "gap_type": "indirect", "valence_top_at": "zone-boundary point k = (0, 0, 1.5)", "conduction_bottom_at": "Γ", "least_direct_gap_eV": 8.8, "least_direct_gap_at": "Γ", "band_gap_with_spin_orbit_eV": 8.64}, "structure": {"cell": {"a": 5.215, "c": 14.466}, "sites": [["Ba", "3a", 0, 0, 0], ["Ge", "3b", 0, 0, 0.5], ["F", "18h", 0.1608, 0.8392, 0.4271]], "relaxed_in": "r²SCAN", "starting_structure": "a calculated one from the Alexandria database"}, "ground_state": {"method": "r²SCAN", "program": "dft", "energy_above_hull_meV_per_atom": 63, "band_gap_eV": 7.18, "magnetic_order": "none"}, "notes_on_the_results": {"notes": ["The gap with spin–orbit coupling is HSE06's, less the 0.01 eV that the coupling takes from the gap in r²SCAN on this structure.", "The remaining notes are on the crystal's structure and ground state.", "The crystal lies 63 meV per atom above another structure of this formula, a measured one (COD 1010206) in space group R-3m too but with its atoms arranged differently."], "on_the_method": {"known_error": "In our tests on 19 halides to which it gave over 6 eV, HSE06 was 2 eV narrower than the measured gap on average."}}, "run_times": {"this_property": ["HSE06 single point (8 atoms, 4×4×4 k-mesh): 8 s on 16 vCPUs (Intel Xeon).", "r²SCAN+SOC single point with band energies (8 atoms, 108 k-points, with a search for the band edges over many further k-points): 8 s on 16 vCPUs (Intel Xeon).", "Together these used 4.3 vCPU-minutes.", "Of these, the runs added for a study of the band edges with spin–orbit coupling (methods run: r²SCAN+SOC) used 2.1 vCPU-minutes.", "A calculation may also rest on runs that weren't added for it."]}}